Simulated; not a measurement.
{"formula": "Ba2InCrTe5", "space_group": "Cmc2_1", "property": "effective masses", "method": {"name": "r²SCAN+rVV10 without spin–orbit coupling or phonons, as the bare bands' conductivity masses, averaged over each edge's carriers at 300 K", "program": "The DFT code and BoltzTraP2 26.3.1", "known_error": "We have no test on magnets, whose masses depend strongly on the functional."}, "notes": ["A carrier's mass is the harmonic mean over directions.", "The distance to the next band is the least at one k-point, among the states within 0.1 eV of the edge.", "The moments are held in their order, which a real crystal may have lost at 300 K. Another order, even of nearly the same energy, can halve or double a heavy mass.", "Values are capped at 50 mₑ. A heavier mass is only rough, and the interpolation's noise can make it far too light.", "The remaining notes are on the crystal's structure and ground state.", "Without a U, the gap in r²SCAN+rVV10 of a compound with moments on an open d shell can be several times too narrow.", "With spin–orbit coupling a gap in r²SCAN+rVV10 is usually too narrow, so it needn't be nearer the real one than the gap without.", "r²SCAN+rVV10 can choose the wrong magnetic order, or give one to a crystal that really has none."], "caution": "Some of these results are doubtful; see the notes after them.", "values": {"electron_mass_mₑ": 0.75, "electron_masses_by_direction_mₑ": {"along a": 0.41, "along c": 0.63, "along b": "over 50"}, "electron_density_of_states_mass_mₑ": 1.6, "effective_density_of_conduction_states_at_300_K_per_cm3": 5.2e+19, "distance_to_the_next_conduction_band_of_its_spin_eV": 0.29, "hole_mass_mₑ": 0.52, "hole_masses_by_direction_mₑ": {"along c": 0.3, "along a": 0.41, "along b": 43}, "hole_density_of_states_mass_mₑ": 0.68, "effective_density_of_valence_states_at_300_K_per_cm3": 1.4e+19, "distance_to_the_next_valence_band_of_its_spin_eV": 0.07}, "structure": {"cell": {"a": 4.43, "b": 20.129, "c": 13.869}, "sites": [["Ba", "4a", 0, 0.1203, 0], ["Ba", "4a", 0, 0.1341, 0.3749], ["In", "4a", 0, 0.4397, 0.2501], ["Cr", "4a", 0, 0.2082, 0.6642], ["Te", "4a", 0, 0.0633, 0.6285], ["Te", "4a", 0, 0.2875, 0.0364], ["Te", "4a", 0, 0.3028, 0.301], ["Te", "4a", 0, 0.3459, 0.6835], ["Te", "4a", 0, 0.4956, 0.9212]], "relaxed_in": "r²SCAN+rVV10", "starting_structure": "a calculated one from the Alexandria database"}, "ground_state": {"method": "r²SCAN+rVV10", "program": "dft", "energy_above_hull_meV_per_atom": 62, "magnetic_order": "antiferromagnetic"}, "notes_on_the_results": {"notes": ["Spin–orbit coupling, which is left out, takes much of r²SCAN+rVV10's gap, so the real masses may be far from these, and even several times lighter.", "Electrons: 0.41 mₑ along a, 0.63 along c and over 940 along b, with a harmonic mean of 0.75. Their density-of-states mass, with all bands and valleys, is 1.62 mₑ. At the edge's own wavevector, the next band of its spin lies 0.45 eV higher. Among the states within 0.1 eV of the edge, that vertical distance falls to about 0.29 eV.", "The gap of these bands, 0.33 eV, is well under HSE06's, 0.57, but HSE06 can overstate the gaps of such compounds, so either may be the nearer.", "The real crystal may be a metal, without these band edges.", "The magnetic cell is twice as large as the crystal's primitive cell. That folds the bands, so the next band can be the same one, brought from another wavevector.", "The remaining notes are on the crystal's structure and ground state.", "The ground state's band edges weren't searched for again with spin–orbit coupling, so its gap with that may be too wide."]}, "run_times": {"this_property": ["r²SCAN+rVV10 single point with band energies, 9 runs (36 atoms, 40 k-points, spin-polarised): from 79 s (bands at 1 k-point) to 16 min (bands at 255 k-points) on 16 vCPUs (AMD EPYC), summing to 80 min.", "BoltzTraP2, band interpolation and Boltzmann transport (36 atoms, 24 bands, 586 irreducible k-points): 9 s on 4 vCPUs (AMD EPYC).", "Together these used 21 vCPU-hours."]}}